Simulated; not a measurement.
{"formula": "BaCu2GeS4", "space_group": "P3_121", "property": "relaxed structure and ground state", "method": {"name": "PBEsol", "program": "dft", "in_general": "The crystal is relaxed with density functional theory in a plane-wave PAW code, using PBEsol, a GGA functional, with spin. DFT starts from a learned potential's guess (PET-MAD or PET-OMat) where that lies near the starting structure, and from the starting structure too where the guess goes far. A few collinear magnetic orders are tried wherever a moment survives, and the relaxation keeps the starting symmetry unless such an order lowers it. All this is at 0 K, for perfectly ordered crystals, without zero-point energy, spin–orbit coupling, a Hubbard U or long-range dispersion forces."}, "values": {"volume_Å3_per_atom": 20.95, "density_g_per_cm3": 4.61, "formation_energy_eV_per_atom": -0.864, "band_gap_eV": 1.06, "least_direct_gap_eV": 1.06, "magnetic_order": "none"}, "structure": {"cell": {"a": 6.168, "c": 15.259}, "sites": [["Ba", "3a", 0.4353, 0, "1/3"], ["Cu", "6c", 0.0672, 0.4249, 0.4218], ["Ge", "3b", 0.2899, 0, "5/6"], ["S", "6c", 0.0465, 0.5364, 0.0515], ["S", "6c", 0.0988, 0.7647, 0.4982]], "relaxed_in": "PBEsol", "starting_structure": "a measured one from the Crystallography Open Database", "before_relaxation": {"space_group": "P3_1", "cell": {"a": 6.215, "c": 15.534}, "sites": [["Ba", "3a", 0, 0.4363, 0], ["Cu", "3a", 0.0746, 0.4109, 0.7561], ["Cu", "3a", 0.4083, 0.075, 0.9097], ["Ge", "3a", 0, 0.286, 0.4991], ["S", "3a", 0.0379, 0.5199, 0.3892], ["S", "3a", 0.0931, 0.7626, 0.8316], ["S", "3a", 0.3298, 0.2375, 0.5051], ["S", "3a", 0.5166, 0.037, 0.2816]]}}, "measured": ["Measured at an unlisted temperature, in space group P3_1: a = 6.215 Å and c = 15.534 Å (Zeitschrift für Naturforschung B 34, 386, 1979; COD 7221250). The relaxed volume is 3.2% smaller. The relaxed crystal is more symmetric than the measured one: its cell's shape differs by strains of up to 0.7%, and its atoms are displaced by up to 0.14 Å."], "notes_on_the_results": {"notes": ["Relaxed BaCu₂GeS₄: space group P3_121, 24 atoms in the primitive cell, 20.95 Å³ per atom, 4.61 g/cm³", "The crystal began in space group P3_1 with 24 atoms in the primitive cell, and ended within 0.03 Å of this higher symmetry.", "Neighbours: Ba has 8 S at 3.12 to 3.21 Å. Cu has 4 S at 2.29 to 2.34 Å [CuS₄, with angles of 96 to 130°]. Ge has 4 S at 2.25 Å [GeS₄ tetrahedron, angles 104 to 117°]. S1 has 1 Ge at 2.25 Å, 2 Cu at 2.30 and 2.34 Å and 2 Ba at 3.16 and 3.21 Å. S2 has 1 Ge at 2.25 Å, 2 Cu at 2.29 and 2.32 Å and 2 Ba at 3.12 and 3.14 Å. The shortest Ba–Cu distance is 3.39 Å, Cu–Ge 3.64 Å and Ba–Ge 3.95 Å.", "DFT ends in this structure both from the starting structure and from a learned potential's guess.", "Formation energy: −0.864 eV per atom, from bcc Ba (space group Im-3m), fcc Cu (space group Fm-3m), Ge (space group Fd-3m) and orthorhombic S₈ (space group Fddd).", "Magnetism: no moments survive from a start with parallel spins.", "Band gap (PBEsol): 1.06 eV, direct, at Γ."], "on_the_method": {"caveats": ["It was published in P3₁, but has P3₁21 within 0.1 Å."]}}, "run_times": {"this_calculation": ["The learned potential PET-MAD, first guess at the structure, which DFT may not use (24 atoms): 11 s on 4 vCPUs (Intel Xeon).", "PBEsol single point, 2 runs (24 atoms, 32 k-points, spin-polarised): 42 s each on 4 vCPUs (AMD EPYC).", "PBEsol relaxation, 2 runs (24 atoms): 10 s (32 k-points, 7 steps) and 22 s (72 k-points, 2 steps) on 16 vCPUs (AMD EPYC).", "PBEsol relaxation (24 atoms, 12 k-points, 5 steps): 15 s on 4 vCPUs (AMD EPYC).", "PBEsol single point with band energies (24 atoms, 32 k-points, bands at 53 k-points): 15 s on 16 vCPUs (AMD EPYC).", "PBEsol single point with band energies (24 atoms, 32 k-points, bands at 4 k-points): 18 s on 4 vCPUs (AMD EPYC).", "Together these used 21 vCPU-minutes."]}}